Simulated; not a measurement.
{"material": "amorphous AlTaO₄ on 4H-SiC", "family": "amorphous insulators on GaN and silicon carbide", "design": {"channel": "4H-SiC", "host": "Al", "guest": "Ta", "share": 0.5, "nitrogen": 0}, "what": "one periodic stack of amorphous AlTaO₄ and 4H-SiC(0001), with two interfaces", "formula": "Al17Ta17C120H24O80Si120", "method": "Quenched from the melt with the learned potential PET-MAD, and partly relaxed in r²SCAN with the channel's inner planes held. The barriers use this stack's line-up, HSE06 edges for the channel, and dielectric-dependent PBE0 edges for the vibrating glass. The channel is two mirrored halves, whose backs are capped with hydrogen and face each other across a gap.", "check_against_measurements": {"summary": "Barriers for holes were compared with 18 photoemission values from three groups, mostly of simple oxides on GaN. A change of insulator within one group's values was 0.63 eV off, against 1.03 eV for predicting no change, but among the metal oxides alone it was hardly better than predicting no change. Barriers for electrons failed the same check (1.6 eV off, no better than no change), and oxynitrides, the interface's own dipole and the other properties are unchecked.", "properties": {"barrier for holes": {"bar": "missed, with an error in a change of 0.63 eV, where 0.5 was allowed and predicting no change gives 1.03", "least_change_taken_as_resolved": "0.65 eV"}}, "failed": {"barrier for electrons": "an error in a change of 1.63 eV, against a bar of 0.50 and 1.60 for predicting no change"}}, "known_limit": "Against 12 measured cases on GaN and SiC, ten of this method's conduction edges were within about 0.8 eV, as often high as low. MgO's was about 3 eV too low, and that of an oxide of Al and Ti 1.5 eV too high. So a change in the barrier for electrons between insulators was no better than predicting none.", "caveats": ["By our own rule, a cell is partly crystallised if its cations' strongest Bragg peak is over half a perfect crystal's. Glassy ones have 0.15 to 0.4 of it, and some lie between.", "The hybrid's gaps of these glasses can miss those of real films by about 2 eV either way. Silica's is 9.9 eV against a measured 8.9 (Afanas'ev and Stesmans, 2000), and MgO's barriers on GaN are 2.3 eV for holes and 0.1 for electrons, against a measured 1.2 and 2.8 (Supardan and colleagues, 2019)."], "against_photoemission": "This very pair wasn't compared. In the check's Al₂O₃ on 4H-SiC, the insulator's conduction edge over the channel's valence edge is 0.82 eV below one group's measured value, and the barrier for holes is 0.71 eV above one group's measured value. In the check's Al₂Hf₂O₇ on 4H-SiC, the insulator's conduction edge over the channel's valence edge is 0.24 eV below one group's measured value, and the barrier for holes is 1.01 eV above one group's measured value. This design may miss by another amount.", "quench_ps": 13.8, "partly_crystallised": false, "strongest_bragg_peak_of_the_cations": 0.296, "barriers_ev": {"electrons": 0.316, "holes": 2.909}, "r2scan_gap_at_one_k_point_ev": 1.935, "largest_force_left_ev_angstrom": 0.063, "structure_from_learned_potential": {"lattice_angstrom": [[9.228, 5.328, 0.0], [-9.228, 5.328, 0.0], [0.0, 0.0, 45.241]], "sites_fractional": [["Si", 0.0043, 0.5006, 0.6061], ["Si", 0.1683, 0.837, 0.6063], ["Si", 1.0, 0.003, 0.6062], ["Si", 0.1642, 0.3317, 0.6048], ["Si", 0.3334, 0.6683, 0.6051], ["Si", 0.3276, 0.167, 0.6043], ["Si", 0.5026, 0.5073, 0.6063], ["Si", 0.6674, 0.8371, 0.6068], ["Si", 0.494, 0.0011, 0.6046], ["Si", 0.6658, 0.3394, 0.6056], ["Si", 0.8378, 0.6728, 0.6057], ["Si", 0.8283, 0.1649, 0.6064], ["C", 0.168, 0.6706, 0.5919], ["C", 0.3307, 0.002, 0.5908], ["C", 0.1636, 0.1675, 0.5908], ["C", 0.3328, 0.5009, 0.5917], ["C", 0.5005, 0.8358, 0.5922], ["C", 0.4978, 0.3367, 0.5925], ["C", 0.6695, 0.6716, 0.5922], ["C", 0.8324, 0.0009, 0.5923], ["C", 0.6638, 0.1695, 0.5925], ["C", 0.8358, 0.5033, 0.5928], ["C", 0.0028, 0.8377, 0.5919], ["C", 0.9965, 0.3307, 0.5918], ["Si", 0.1668, 0.6675, 0.5503], ["Si", 0.3324, 0.9998, 0.5496], ["Si", 0.1658, 0.1666, 0.5496], ["Si", 0.3333, 0.5, 0.5501], ["Si", 0.5001, 0.8336, 0.5502], ["Si", 0.4995, 0.3342, 0.5503], ["Si", 0.6673, 0.6679, 0.5504], ["Si", 0.8332, 1.0, 0.5504], ["Si", 0.6664, 0.1674, 0.5503], ["Si", 0.834, 0.5007, 0.5505], ["Si", 0.0006, 0.8342, 0.5503], ["Si", 0.999, 0.3324, 0.5502], ["C", 0.1667, 0.5, 0.5363], ["C", 0.3333, 0.8333, 0.5363], ["C", 0.1667, 1.0, 0.5363], ["C", 0.3333, 0.3333, 0.5363], ["C", 0.5, 0.6667, 0.5363], ["C", 0.5, 0.1667, 0.5363], ["C", 0.6667, 0.5, 0.5363], ["C", 0.8333, 0.8333, 0.5363], ["C", 0.6667, 1.0, 0.5363], ["C", 0.8333, 0.3333, 0.5363], ["C", 0.0, 0.6667, 0.5363], ["C", 0.0, 0.1667, 0.5363], ["Si", 0.1667, 0.5, 0.4944], ["Si", 0.3333, 0.8333, 0.4944], ["Si", 0.1667, 1.0, 0.4944], ["Si", 0.3333, 0.3333, 0.4944], ["Si", 0.5, 0.6667, 0.4944], ["Si", 0.5, 0.1667, 0.4944], ["Si", 0.6667, 0.5, 0.4944], ["Si", 0.8333, 0.8333, 0.4944], ["Si", 0.6667, 1.0, 0.4944], ["Si", 0.8333, 0.3333, 0.4944], ["Si", 0.0, 0.6667, 0.4944], ["Si", 0.0, 0.1667, 0.4944], ["C", 0.1667, 0.6667, 0.4805], ["C", 0.3333, 0.0, 0.4805], ["C", 0.1667, 0.1667, 0.4805], ["C", 0.3333, 0.5, 0.4805], ["C", 0.5, 0.8333, 0.4805], ["C", 0.5, 0.3333, 0.4805], ["C", 0.6667, 0.6667, 0.4805], ["C", 0.8333, 0.0, 0.4805], ["C", 0.6667, 0.1667, 0.4805], ["C", 0.8333, 0.5, 0.4805], ["C", 0.0, 0.8333, 0.4805], ["C", 0.0, 0.3333, 0.4805], ["Si", 0.1667, 0.6667, 0.4388], ["Si", 0.3333, 0.0, 0.4388], ["Si", 0.1667, 0.1667, 0.4388], ["Si", 0.3333, 0.5, 0.4388], ["Si", 0.5, 0.8333, 0.4388], ["Si", 0.5, 0.3333, 0.4388], ["Si", 0.6667, 0.6667, 0.4388], ["Si", 0.8333, 0.0, 0.4388], ["Si", 0.6667, 0.1667, 0.4388], ["Si", 0.8333, 0.5, 0.4388], ["Si", 0.0, 0.8333, 0.4388], ["Si", 0.0, 0.3333, 0.4388], ["C", 1.0, 0.5, 0.425], ["C", 0.1667, 0.8333, 0.425], ["C", 0.0, 0.0, 0.425], ["C", 0.1667, 0.3333, 0.425], ["C", 0.3333, 0.6667, 0.425], ["C", 0.3333, 0.1667, 0.425], ["C", 0.5, 0.5, 0.425], ["C", 0.6667, 0.8333, 0.425], ["C", 0.5, 1.0, 0.425], ["C", 0.6667, 0.3333, 0.425], ["C", 0.8333, 0.6667, 0.425], ["C", 0.8333, 0.1667, 0.425], ["Si", 1.0, 0.5, 0.3831], ["Si", 0.1667, 0.8333, 0.3831], ["Si", 0.0, 0.0, 0.3831], ["Si", 0.1667, 0.3333, 0.3831], ["Si", 0.3333, 0.6667, 0.3831], ["Si", 0.3333, 0.1667, 0.3831], ["Si", 0.5, 0.5, 0.3831], ["Si", 0.6667, 0.8333, 0.3831], ["Si", 0.5, 1.0, 0.3831], ["Si", 0.6667, 0.3333, 0.3831], ["Si", 0.8333, 0.6667, 0.3831], ["Si", 0.8333, 0.1667, 0.3831], ["C", 0.1667, 0.6667, 0.3692], ["C", 0.3333, 0.0, 0.3692], ["C", 0.1667, 0.1667, 0.3692], ["C", 0.3333, 0.5, 0.3692], ["C", 0.5, 0.8333, 0.3692], ["C", 0.5, 0.3333, 0.3692], ["C", 0.6667, 0.6667, 0.3692], ["C", 0.8333, 0.0, 0.3692], ["C", 0.6667, 0.1667, 0.3692], ["C", 0.8333, 0.5, 0.3692], ["C", 0.0, 0.8333, 0.3692], ["C", 0.0, 0.3333, 0.3692], ["H", 0.1667, 0.6667, 0.3455], ["H", 0.3333, 0.0, 0.3455], ["H", 0.1667, 0.1667, 0.3455], ["H", 0.3333, 0.5, 0.3455], ["H", 0.5, 0.8333, 0.3455], ["H", 0.5, 0.3333, 0.3455], ["H", 0.6667, 0.6667, 0.3455], ["H", 0.8333, 0.0, 0.3455], ["H", 0.6667, 0.1667, 0.3455], ["H", 0.8333, 0.5, 0.3455], ["H", 0.0, 0.8333, 0.3455], ["H", 0.0, 0.3333, 0.3455], ["Si", 0.9988, 0.5128, 0.9985], ["Si", 0.1717, 0.8395, 0.002], ["Si", 0.0005, 0.9992, 0.0002], ["Si", 0.1643, 0.3314, 0.997], ["Si", 0.3295, 0.6672, 0.001], ["Si", 0.3343, 0.177, 0.9977], ["Si", 0.502, 0.5042, 0.9991], ["Si", 0.6676, 0.8415, 0.0007], ["Si", 0.4967, 0.0002, 0.9999], ["Si", 0.6673, 0.3351, 0.0003], ["Si", 0.8264, 0.6683, 0.0027], ["Si", 0.8413, 0.168, 0.9968], ["C", 0.1661, 0.6709, 0.0152], ["C", 0.335, 0.0083, 0.0135], ["C", 0.1658, 0.1685, 0.0138], ["C", 0.3317, 0.499, 0.0123], ["C", 0.4983, 0.8354, 0.0142], ["C", 0.5021, 0.338, 0.0136], ["C", 0.6638, 0.6719, 0.0148], ["C", 0.8353, 0.0032, 0.0143], ["C", 0.6691, 0.1663, 0.0117], ["C", 0.8302, 0.5025, 0.0145], ["C", 0.9999, 0.8322, 0.0142], ["C", 0.0009, 0.3414, 0.0112], ["Si", 0.1662, 0.6668, 0.0561], ["Si", 0.3338, 0.002, 0.0555], ["Si", 0.1667, 0.1674, 0.0551], ["Si", 0.3325, 0.4989, 0.0548], ["Si", 0.4999, 0.8338, 0.0557], ["Si", 0.5, 0.3341, 0.0552], ["Si", 0.6658, 0.6674, 0.0561], ["Si", 0.8339, 0.0012, 0.0555], ["Si", 0.6676, 0.1663, 0.0547], ["Si", 0.8328, 0.5001, 0.0559], ["Si", 0.0002, 0.8333, 0.056], ["Si", 0.0003, 0.3348, 0.0541], ["C", 0.1667, 0.5, 0.0694], ["C", 0.3333, 0.8333, 0.0694], ["C", 0.1667, 1.0, 0.0694], ["C", 0.3333, 0.3333, 0.0694], ["C", 0.5, 0.6667, 0.0694], ["C", 0.5, 0.1667, 0.0694], ["C", 0.6667, 0.5, 0.0694], ["C", 0.8333, 0.8333, 0.0694], ["C", 0.6667, 1.0, 0.0694], ["C", 0.8333, 0.3333, 0.0694], ["C", 0.0, 0.6667, 0.0694], ["C", 0.0, 0.1667, 0.0694], ["Si", 0.1667, 0.5, 0.1113], ["Si", 0.3333, 0.8333, 0.1113], ["Si", 0.1667, 1.0, 0.1113], ["Si", 0.3333, 0.3333, 0.1113], ["Si", 0.5, 0.6667, 0.1113], ["Si", 0.5, 0.1667, 0.1113], ["Si", 0.6667, 0.5, 0.1113], ["Si", 0.8333, 0.8333, 0.1113], ["Si", 0.6667, 1.0, 0.1113], ["Si", 0.8333, 0.3333, 0.1113], ["Si", 0.0, 0.6667, 0.1113], ["Si", 0.0, 0.1667, 0.1113], ["C", 0.1667, 0.6667, 0.1253], ["C", 0.3333, 0.0, 0.1253], ["C", 0.1667, 0.1667, 0.1253], ["C", 0.3333, 0.5, 0.1253], ["C", 0.5, 0.8333, 0.1253], ["C", 0.5, 0.3333, 0.1253], ["C", 0.6667, 0.6667, 0.1253], ["C", 0.8333, 0.0, 0.1253], ["C", 0.6667, 0.1667, 0.1253], ["C", 0.8333, 0.5, 0.1253], ["C", 0.0, 0.8333, 0.1253], ["C", 0.0, 0.3333, 0.1253], ["Si", 0.1667, 0.6667, 0.167], ["Si", 0.3333, 0.0, 0.167], ["Si", 0.1667, 0.1667, 0.167], ["Si", 0.3333, 0.5, 0.167], ["Si", 0.5, 0.8333, 0.167], ["Si", 0.5, 0.3333, 0.167], ["Si", 0.6667, 0.6667, 0.167], ["Si", 0.8333, 0.0, 0.167], ["Si", 0.6667, 0.1667, 0.167], ["Si", 0.8333, 0.5, 0.167], ["Si", 0.0, 0.8333, 0.167], ["Si", 0.0, 0.3333, 0.167], ["C", 1.0, 0.5, 0.1808], ["C", 0.1667, 0.8333, 0.1808], ["C", 0.0, 0.0, 0.1808], ["C", 0.1667, 0.3333, 0.1808], ["C", 0.3333, 0.6667, 0.1808], ["C", 0.3333, 0.1667, 0.1808], ["C", 0.5, 0.5, 0.1808], ["C", 0.6667, 0.8333, 0.1808], ["C", 0.5, 1.0, 0.1808], ["C", 0.6667, 0.3333, 0.1808], ["C", 0.8333, 0.6667, 0.1808], ["C", 0.8333, 0.1667, 0.1808], ["Si", 1.0, 0.5, 0.2226], ["Si", 0.1667, 0.8333, 0.2226], ["Si", 0.0, 0.0, 0.2226], ["Si", 0.1667, 0.3333, 0.2226], ["Si", 0.3333, 0.6667, 0.2226], ["Si", 0.3333, 0.1667, 0.2226], ["Si", 0.5, 0.5, 0.2226], ["Si", 0.6667, 0.8333, 0.2226], ["Si", 0.5, 1.0, 0.2226], ["Si", 0.6667, 0.3333, 0.2226], ["Si", 0.8333, 0.6667, 0.2226], ["Si", 0.8333, 0.1667, 0.2226], ["C", 0.1667, 0.6667, 0.2366], ["C", 0.3333, 0.0, 0.2366], ["C", 0.1667, 0.1667, 0.2366], ["C", 0.3333, 0.5, 0.2366], ["C", 0.5, 0.8333, 0.2366], ["C", 0.5, 0.3333, 0.2366], ["C", 0.6667, 0.6667, 0.2366], ["C", 0.8333, 0.0, 0.2366], ["C", 0.6667, 0.1667, 0.2366], ["C", 0.8333, 0.5, 0.2366], ["C", 0.0, 0.8333, 0.2366], ["C", 0.0, 0.3333, 0.2366], ["H", 0.1667, 0.6667, 0.2602], ["H", 0.3333, 0.0, 0.2602], ["H", 0.1667, 0.1667, 0.2602], ["H", 0.3333, 0.5, 0.2602], ["H", 0.5, 0.8333, 0.2602], ["H", 0.5, 0.3333, 0.2602], ["H", 0.6667, 0.6667, 0.2602], ["H", 0.8333, 0.0, 0.2602], ["H", 0.6667, 0.1667, 0.2602], ["H", 0.8333, 0.5, 0.2602], ["H", 0.0, 0.8333, 0.2602], ["H", 0.0, 0.3333, 0.2602], ["O", 0.9901, 0.5558, 0.964], ["Al", 0.1518, 0.1611, 0.6648], ["Ta", 0.4387, 0.556, 0.7722], ["O", 0.1556, 0.3052, 0.9613], ["Ta", 0.6199, 0.9093, 0.7945], ["O", 0.4595, 0.9095, 0.7662], ["Al", 0.9914, 0.7145, 0.9518], ["O", 0.649, 0.4523, 0.7132], ["O", 0.1636, 0.3259, 0.6414], ["O", 0.4661, 0.6853, 0.8067], ["O", 0.3712, 0.9415, 0.9031], ["O", 0.5191, 0.8407, 0.6867], ["O", 0.525, 0.5236, 0.9632], ["Al", 0.0575, 0.5365, 0.8304], ["O", 0.0702, 0.6445, 0.7487], ["O", 0.469, 0.4517, 0.8407], ["O", 0.66, 0.3577, 0.6417], ["O", 0.0159, 0.6249, 0.8593], ["Al", 0.6641, 0.6827, 0.9479], ["O", 0.0085, 0.7699, 0.9144], ["O", 0.6954, 0.7567, 0.9127], ["Ta", 0.7647, 0.7847, 0.7339], ["O", 0.5389, 0.9614, 0.8239], ["Al", 0.333, 0.2877, 0.9289], ["O", 0.3934, 0.673, 0.8685], ["O", 0.5208, 0.5364, 0.6421], ["O", 0.4223, 0.2181, 0.6866], ["O", 0.8433, 0.4547, 0.9069], ["O", 0.8725, 0.845, 0.697], ["Ta", 0.0977, 0.2982, 0.8083], ["O", 0.8188, 0.3627, 0.6926], ["O", 0.7745, 0.9152, 0.815], ["Al", 0.6307, 0.3879, 0.7499], ["O", 0.5066, 0.199, 0.7479], ["O", 0.821, 0.6803, 0.965], ["O", 0.3405, 0.9334, 0.7084], ["O", 0.1751, 0.8515, 0.6432], ["O", 0.1864, 0.4825, 0.8348], ["O", 0.0041, 0.8548, 0.8112], ["Al", 0.9421, 0.9575, 0.8315], ["O", 0.0083, 0.0109, 0.6425], ["O", 0.3518, 0.1746, 0.8098], ["Al", 0.3871, 0.5671, 0.8394], ["O", 0.6097, 0.6677, 0.7048], ["O", 0.8643, 0.9669, 0.748], ["O", 0.5062, 0.2974, 0.9138], ["O", 0.1584, 0.1282, 0.9167], ["O", 0.7455, 0.1169, 0.7747], ["O", 0.3276, 0.5054, 0.684], ["Ta", 0.503, 0.6609, 0.6721], ["O", 0.8018, 0.1416, 0.6423], ["Ta", 0.991, 0.8084, 0.6724], ["Ta", 0.6796, 0.0196, 0.6745], ["Ta", 0.6317, 0.3281, 0.6828], ["O", 0.4687, 0.9763, 0.9637], ["Ta", 0.9621, 0.4883, 0.7197], ["O", 0.8655, 0.1545, 0.9616], ["O", 0.8565, 0.7044, 0.7567], ["O", 0.3317, 0.6534, 0.6414], ["O", 0.5148, 0.1622, 0.8595], ["O", 0.6813, 0.3388, 0.9642], ["O", 0.6586, 0.8415, 0.6435], ["O", 0.2683, 0.8869, 0.8472], ["Al", 0.0135, 0.6103, 0.8987], ["O", 0.133, 0.2338, 0.6973], ["O", 0.9466, 0.3683, 0.8099], ["O", 0.6009, 0.761, 0.7598], ["Ta", 0.4515, 0.9643, 0.864], ["Al", 0.7841, 0.2944, 0.7877], ["O", 0.8962, 0.0226, 0.9123], ["Ta", 0.0403, 0.7626, 0.7749], ["Al", 0.0169, 0.1399, 0.9441], ["Ta", 0.351, 0.0283, 0.671], ["O", 0.1184, 0.5109, 0.6956], ["O", 0.3466, 0.2021, 0.9627], ["Al", 0.3406, 0.5999, 0.904], ["O", 0.6692, 0.8385, 0.9642], ["O", 0.3023, 0.1515, 0.6402], ["Al", 0.1775, 0.4957, 0.6593], ["O", 0.3106, 0.6751, 0.9658], ["O", 0.8028, 0.4006, 0.7551], ["O", 0.3359, 0.4417, 0.9125], ["O", 0.8588, 0.6936, 0.6417], ["O", 0.16, 0.9979, 0.6838], ["O", 0.6606, 0.3294, 0.8066], ["O", 0.0032, 0.9026, 0.8643], ["Ta", 0.6735, 0.2986, 0.9241], ["O", 0.0451, 0.1465, 0.8338], ["O", 0.4707, 0.9967, 0.6405], ["Ta", 0.3816, 0.0028, 0.7471], ["Ta", 0.3327, 0.8259, 0.9385], ["O", 0.2947, 0.4022, 0.7957], ["Al", 0.1833, 0.3972, 0.7141], ["Ta", 0.4992, 0.2938, 0.831], ["O", 0.1919, 0.941, 0.7618], ["Ta", 0.6843, 0.9328, 0.9149], ["O", 0.311, 0.5066, 0.7416], ["O", 0.5618, 0.4833, 0.7683], ["O", 0.7929, 0.079, 0.7071], ["O", 0.9828, 0.6627, 0.695], ["O", 0.0314, 0.4979, 0.6408], ["O", 0.187, 0.6441, 0.9119], ["Al", 0.024, 0.9557, 0.9028], ["O", 0.1716, 0.8382, 0.9643], ["O", 0.6716, 0.1237, 0.9195], ["O", 0.0004, 0.9887, 0.9646], ["O", 0.5812, 0.1233, 0.6851], ["Al", 0.8897, 0.1447, 0.7445], ["O", 0.4701, 0.777, 0.9222], ["O", 0.0895, 0.6795, 0.8068], ["Al", 0.0812, 0.8068, 0.8429], ["O", 0.6266, 0.9466, 0.8774], ["O", 0.0266, 0.2035, 0.774], ["O", 0.9977, 0.3362, 0.7337]]}, "structure_after_r2scan": {"lattice_angstrom": [[9.228, 5.328, 0.0], [-9.228, 5.328, 0.0], [0.0, 0.0, 45.241]], "sites_fractional": [["Si", 0.0044, 0.4987, 0.6064], ["Si", 0.1679, 0.8341, 0.6059], ["Si", 0.9996, 0.0005, 0.6062], ["Si", 0.1644, 0.3299, 0.6049], ["Si", 0.3334, 0.6661, 0.6053], ["Si", 0.3281, 0.1652, 0.6047], ["Si", 0.5027, 0.5046, 0.606], ["Si", 0.6673, 0.8348, 0.6065], ["Si", 0.4945, 0.9993, 0.6047], ["Si", 0.6661, 0.337, 0.6057], ["Si", 0.8374, 0.6699, 0.6057], ["Si", 0.8285, 0.1628, 0.6064], ["C", 0.168, 0.6683, 0.5919], ["C", 0.3311, 0.0005, 0.5911], ["C", 0.1642, 0.1658, 0.591], ["C", 0.3329, 0.4991, 0.5918], ["C", 0.5002, 0.8341, 0.5923], ["C", 0.4981, 0.3344, 0.5927], ["C", 0.6696, 0.6695, 0.5922], ["C", 0.8326, 0.9992, 0.5924], ["C", 0.6641, 0.1677, 0.5926], ["C", 0.8358, 0.5011, 0.5929], ["C", 0.0021, 0.8354, 0.592], ["C", 0.9965, 0.3291, 0.592], ["Si", 0.1669, 0.6671, 0.5502], ["Si", 0.3325, 0.9997, 0.5497], ["Si", 0.1658, 0.1663, 0.5497], ["Si", 0.3332, 0.4996, 0.5501], ["Si", 0.5, 0.8332, 0.5502], ["Si", 0.4994, 0.3336, 0.5503], ["Si", 0.6675, 0.6676, 0.5503], ["Si", 0.8333, 0.9997, 0.5504], ["Si", 0.6664, 0.167, 0.5504], ["Si", 0.8341, 0.5002, 0.5505], ["Si", 0.0005, 0.8338, 0.5502], ["Si", 0.9989, 0.3321, 0.5503], ["C", 0.1667, 0.5, 0.5363], ["C", 0.3333, 0.8333, 0.5363], ["C", 0.1667, 1.0, 0.5363], ["C", 0.3333, 0.3333, 0.5363], ["C", 0.5, 0.6667, 0.5363], ["C", 0.5, 0.1667, 0.5363], ["C", 0.6667, 0.5, 0.5363], ["C", 0.8333, 0.8333, 0.5363], ["C", 0.6667, 1.0, 0.5363], ["C", 0.8333, 0.3333, 0.5363], ["C", 0.0, 0.6667, 0.5363], ["C", 0.0, 0.1667, 0.5363], ["Si", 0.1667, 0.5, 0.4944], ["Si", 0.3333, 0.8333, 0.4944], ["Si", 0.1667, 1.0, 0.4944], ["Si", 0.3333, 0.3333, 0.4944], ["Si", 0.5, 0.6667, 0.4944], ["Si", 0.5, 0.1667, 0.4944], ["Si", 0.6667, 0.5, 0.4944], ["Si", 0.8333, 0.8333, 0.4944], ["Si", 0.6667, 1.0, 0.4944], ["Si", 0.8333, 0.3333, 0.4944], ["Si", 0.0, 0.6667, 0.4944], ["Si", 0.0, 0.1667, 0.4944], ["C", 0.1667, 0.6667, 0.4805], ["C", 0.3333, 0.0, 0.4805], ["C", 0.1667, 0.1667, 0.4805], ["C", 0.3333, 0.5, 0.4805], ["C", 0.5, 0.8333, 0.4805], ["C", 0.5, 0.3333, 0.4805], ["C", 0.6667, 0.6667, 0.4805], ["C", 0.8333, 0.0, 0.4805], ["C", 0.6667, 0.1667, 0.4805], ["C", 0.8333, 0.5, 0.4805], ["C", 0.0, 0.8333, 0.4805], ["C", 0.0, 0.3333, 0.4805], ["Si", 0.1667, 0.6667, 0.4388], ["Si", 0.3333, 0.0, 0.4388], ["Si", 0.1667, 0.1667, 0.4388], ["Si", 0.3333, 0.5, 0.4388], ["Si", 0.5, 0.8333, 0.4388], ["Si", 0.5, 0.3333, 0.4388], ["Si", 0.6667, 0.6667, 0.4388], ["Si", 0.8333, 0.0, 0.4388], ["Si", 0.6667, 0.1667, 0.4388], ["Si", 0.8333, 0.5, 0.4388], ["Si", 0.0, 0.8333, 0.4388], ["Si", 0.0, 0.3333, 0.4388], ["C", 1.0, 0.5, 0.425], ["C", 0.1667, 0.8333, 0.425], ["C", 0.0, 0.0, 0.425], ["C", 0.1667, 0.3333, 0.425], ["C", 0.3333, 0.6667, 0.425], ["C", 0.3333, 0.1667, 0.425], ["C", 0.5, 0.5, 0.425], ["C", 0.6667, 0.8333, 0.425], ["C", 0.5, 1.0, 0.425], ["C", 0.6667, 0.3333, 0.425], ["C", 0.8333, 0.6667, 0.425], ["C", 0.8333, 0.1667, 0.425], ["Si", 1.0, 0.5, 0.3831], ["Si", 0.1667, 0.8333, 0.3831], ["Si", 0.0, 0.0, 0.3831], ["Si", 0.1667, 0.3333, 0.3831], ["Si", 0.3333, 0.6667, 0.3831], ["Si", 0.3333, 0.1667, 0.3831], ["Si", 0.5, 0.5, 0.3831], ["Si", 0.6667, 0.8333, 0.3831], ["Si", 0.5, 1.0, 0.3831], ["Si", 0.6667, 0.3333, 0.3831], ["Si", 0.8333, 0.6667, 0.3831], ["Si", 0.8333, 0.1667, 0.3831], ["C", 0.1667, 0.6667, 0.3692], ["C", 0.3333, 0.0, 0.3692], ["C", 0.1667, 0.1667, 0.3692], ["C", 0.3333, 0.5, 0.3692], ["C", 0.5, 0.8333, 0.3692], ["C", 0.5, 0.3333, 0.3692], ["C", 0.6667, 0.6667, 0.3692], ["C", 0.8333, 0.0, 0.3692], ["C", 0.6667, 0.1667, 0.3692], ["C", 0.8333, 0.5, 0.3692], ["C", 0.0, 0.8333, 0.3692], ["C", 0.0, 0.3333, 0.3692], ["H", 0.1667, 0.6667, 0.3455], ["H", 0.3333, 0.0, 0.3455], ["H", 0.1667, 0.1667, 0.3455], ["H", 0.3333, 0.5, 0.3455], ["H", 0.5, 0.8333, 0.3455], ["H", 0.5, 0.3333, 0.3455], ["H", 0.6667, 0.6667, 0.3455], ["H", 0.8333, 0.0, 0.3455], ["H", 0.6667, 0.1667, 0.3455], ["H", 0.8333, 0.5, 0.3455], ["H", 0.0, 0.8333, 0.3455], ["H", 0.0, 0.3333, 0.3455], ["Si", 0.9988, 0.5068, 0.999], ["Si", 0.1714, 0.835, 0.0021], ["Si", 0.001, 0.9958, 0.0006], ["Si", 0.1636, 0.3268, 0.9972], ["Si", 0.3297, 0.6627, 0.0016], ["Si", 0.3345, 0.1731, 0.9979], ["Si", 0.5019, 0.5003, 0.9995], ["Si", 0.6682, 0.8373, 0.0008], ["Si", 0.4964, 0.9958, 0.0002], ["Si", 0.667, 0.3308, 0.0004], ["Si", 0.8275, 0.6646, 0.003], ["Si", 0.8408, 0.1636, 0.997], ["C", 0.1663, 0.6669, 0.0152], ["C", 0.3347, 0.0046, 0.0133], ["C", 0.1663, 0.1652, 0.0139], ["C", 0.3315, 0.4952, 0.0124], ["C", 0.4989, 0.8318, 0.0141], ["C", 0.5022, 0.3343, 0.0135], ["C", 0.6647, 0.6686, 0.0148], ["C", 0.8354, 0.9996, 0.0144], ["C", 0.6685, 0.1623, 0.0117], ["C", 0.8301, 0.4984, 0.0145], ["C", 0.0004, 0.8291, 0.0143], ["C", 0.0006, 0.3371, 0.0114], ["Si", 0.1661, 0.6661, 0.0562], ["Si", 0.3336, 0.0014, 0.0554], ["Si", 0.1668, 0.1668, 0.0552], ["Si", 0.3324, 0.498, 0.0549], ["Si", 0.5, 0.8332, 0.0557], ["Si", 0.5001, 0.3334, 0.0552], ["Si", 0.666, 0.6669, 0.0561], ["Si", 0.8338, 0.0005, 0.0556], ["Si", 0.6673, 0.1654, 0.0547], ["Si", 0.8326, 0.4993, 0.0559], ["Si", 0.0003, 0.8327, 0.0561], ["Si", 0.0002, 0.334, 0.0543], ["C", 0.1667, 0.5, 0.0694], ["C", 0.3333, 0.8333, 0.0694], ["C", 0.1667, 1.0, 0.0694], ["C", 0.3333, 0.3333, 0.0694], ["C", 0.5, 0.6667, 0.0694], ["C", 0.5, 0.1667, 0.0694], ["C", 0.6667, 0.5, 0.0694], ["C", 0.8333, 0.8333, 0.0694], ["C", 0.6667, 1.0, 0.0694], ["C", 0.8333, 0.3333, 0.0694], ["C", 0.0, 0.6667, 0.0694], ["C", 0.0, 0.1667, 0.0694], ["Si", 0.1667, 0.5, 0.1113], ["Si", 0.3333, 0.8333, 0.1113], ["Si", 0.1667, 1.0, 0.1113], ["Si", 0.3333, 0.3333, 0.1113], ["Si", 0.5, 0.6667, 0.1113], ["Si", 0.5, 0.1667, 0.1113], ["Si", 0.6667, 0.5, 0.1113], ["Si", 0.8333, 0.8333, 0.1113], ["Si", 0.6667, 1.0, 0.1113], ["Si", 0.8333, 0.3333, 0.1113], ["Si", 0.0, 0.6667, 0.1113], ["Si", 0.0, 0.1667, 0.1113], ["C", 0.1667, 0.6667, 0.1253], ["C", 0.3333, 0.0, 0.1253], ["C", 0.1667, 0.1667, 0.1253], ["C", 0.3333, 0.5, 0.1253], ["C", 0.5, 0.8333, 0.1253], ["C", 0.5, 0.3333, 0.1253], ["C", 0.6667, 0.6667, 0.1253], ["C", 0.8333, 0.0, 0.1253], ["C", 0.6667, 0.1667, 0.1253], ["C", 0.8333, 0.5, 0.1253], ["C", 0.0, 0.8333, 0.1253], ["C", 0.0, 0.3333, 0.1253], ["Si", 0.1667, 0.6667, 0.167], ["Si", 0.3333, 0.0, 0.167], ["Si", 0.1667, 0.1667, 0.167], ["Si", 0.3333, 0.5, 0.167], ["Si", 0.5, 0.8333, 0.167], ["Si", 0.5, 0.3333, 0.167], ["Si", 0.6667, 0.6667, 0.167], ["Si", 0.8333, 0.0, 0.167], ["Si", 0.6667, 0.1667, 0.167], ["Si", 0.8333, 0.5, 0.167], ["Si", 0.0, 0.8333, 0.167], ["Si", 0.0, 0.3333, 0.167], ["C", 1.0, 0.5, 0.1808], ["C", 0.1667, 0.8333, 0.1808], ["C", 0.0, 0.0, 0.1808], ["C", 0.1667, 0.3333, 0.1808], ["C", 0.3333, 0.6667, 0.1808], ["C", 0.3333, 0.1667, 0.1808], ["C", 0.5, 0.5, 0.1808], ["C", 0.6667, 0.8333, 0.1808], ["C", 0.5, 1.0, 0.1808], ["C", 0.6667, 0.3333, 0.1808], ["C", 0.8333, 0.6667, 0.1808], ["C", 0.8333, 0.1667, 0.1808], ["Si", 1.0, 0.5, 0.2226], ["Si", 0.1667, 0.8333, 0.2226], ["Si", 0.0, 0.0, 0.2226], ["Si", 0.1667, 0.3333, 0.2226], ["Si", 0.3333, 0.6667, 0.2226], ["Si", 0.3333, 0.1667, 0.2226], ["Si", 0.5, 0.5, 0.2226], ["Si", 0.6667, 0.8333, 0.2226], ["Si", 0.5, 1.0, 0.2226], ["Si", 0.6667, 0.3333, 0.2226], ["Si", 0.8333, 0.6667, 0.2226], ["Si", 0.8333, 0.1667, 0.2226], ["C", 0.1667, 0.6667, 0.2366], ["C", 0.3333, 0.0, 0.2366], ["C", 0.1667, 0.1667, 0.2366], ["C", 0.3333, 0.5, 0.2366], ["C", 0.5, 0.8333, 0.2366], ["C", 0.5, 0.3333, 0.2366], ["C", 0.6667, 0.6667, 0.2366], ["C", 0.8333, 0.0, 0.2366], ["C", 0.6667, 0.1667, 0.2366], ["C", 0.8333, 0.5, 0.2366], ["C", 0.0, 0.8333, 0.2366], ["C", 0.0, 0.3333, 0.2366], ["H", 0.1667, 0.6667, 0.2602], ["H", 0.3333, 0.0, 0.2602], ["H", 0.1667, 0.1667, 0.2602], ["H", 0.3333, 0.5, 0.2602], ["H", 0.5, 0.8333, 0.2602], ["H", 0.5, 0.3333, 0.2602], ["H", 0.6667, 0.6667, 0.2602], ["H", 0.8333, 0.0, 0.2602], ["H", 0.6667, 0.1667, 0.2602], ["H", 0.8333, 0.5, 0.2602], ["H", 0.0, 0.8333, 0.2602], ["H", 0.0, 0.3333, 0.2602], ["O", 0.991, 0.5467, 0.9642], ["Al", 0.1519, 0.1532, 0.664], ["Ta", 0.44, 0.5315, 0.7723], ["O", 0.1523, 0.2975, 0.9615], ["Ta", 0.623, 0.887, 0.7937], ["O", 0.4664, 0.885, 0.7642], ["Al", 0.9915, 0.7029, 0.9518], ["O", 0.6617, 0.4385, 0.715], ["O", 0.1633, 0.3231, 0.6416], ["O", 0.4678, 0.6607, 0.8067], ["O", 0.371, 0.9222, 0.9021], ["O", 0.5255, 0.8342, 0.6876], ["O", 0.5252, 0.5186, 0.9637], ["Al", 0.058, 0.5123, 0.831], ["O", 0.0734, 0.6232, 0.7491], ["O", 0.4704, 0.4302, 0.8416], ["O", 0.6612, 0.3501, 0.642], ["O", 0.0162, 0.602, 0.8598], ["Al", 0.666, 0.6746, 0.9486], ["O", 0.0109, 0.7548, 0.9143], ["O", 0.6972, 0.7439, 0.913], ["Ta", 0.7668, 0.7652, 0.7331], ["O", 0.5389, 0.9351, 0.823], ["Al", 0.3339, 0.2725, 0.928], ["O", 0.3947, 0.658, 0.8682], ["O", 0.5197, 0.5299, 0.6418], ["O", 0.428, 0.2107, 0.6875], ["O", 0.8438, 0.4377, 0.9073], ["O", 0.8767, 0.8331, 0.6968], ["Ta", 0.0996, 0.275, 0.8082], ["O", 0.8223, 0.3436, 0.6919], ["O", 0.7762, 0.8943, 0.815], ["Al", 0.6321, 0.3628, 0.7511], ["O", 0.5081, 0.1745, 0.7487], ["O", 0.8236, 0.6747, 0.9652], ["O", 0.3367, 0.9163, 0.7073], ["O", 0.1745, 0.8445, 0.643], ["O", 0.1884, 0.4599, 0.835], ["O", 0.0015, 0.8291, 0.8116], ["Al", 0.9431, 0.9353, 0.8314], ["O", 0.0082, 0.0059, 0.6426], ["O", 0.3483, 0.1511, 0.8111], ["Al", 0.3895, 0.5463, 0.84], ["O", 0.6117, 0.6514, 0.7038], ["O", 0.8594, 0.9466, 0.7479], ["O", 0.5059, 0.2805, 0.9133], ["O", 0.1598, 0.1146, 0.9163], ["O", 0.7476, 0.0956, 0.775], ["O", 0.3295, 0.5013, 0.6844], ["Ta", 0.5047, 0.6541, 0.6718], ["O", 0.8031, 0.1385, 0.6425], ["Ta", 0.9948, 0.7957, 0.6721], ["Ta", 0.6837, 0.0125, 0.6743], ["Ta", 0.6375, 0.3182, 0.6829], ["O", 0.4663, 0.9664, 0.9637], ["Ta", 0.9596, 0.4699, 0.7199], ["O", 0.8647, 0.1482, 0.9618], ["O", 0.8616, 0.6887, 0.7563], ["O", 0.3324, 0.6506, 0.6418], ["O", 0.513, 0.1382, 0.8592], ["O", 0.6804, 0.3292, 0.964], ["O", 0.6591, 0.8365, 0.6434], ["O", 0.2659, 0.862, 0.8467], ["Al", 0.0145, 0.5924, 0.8992], ["O", 0.1388, 0.2226, 0.6974], ["O", 0.947, 0.3431, 0.8109], ["O", 0.6047, 0.7339, 0.7603], ["Ta", 0.4495, 0.9393, 0.8633], ["Al", 0.7859, 0.271, 0.7884], ["O", 0.897, 0.0104, 0.9124], ["Ta", 0.0429, 0.741, 0.7752], ["Al", 0.0154, 0.1318, 0.9445], ["Ta", 0.3516, 0.022, 0.6712], ["O", 0.1173, 0.4966, 0.6959], ["O", 0.3466, 0.196, 0.9628], ["Al", 0.3409, 0.5866, 0.9041], ["O", 0.6706, 0.8317, 0.9642], ["O", 0.3022, 0.1482, 0.6409], ["Al", 0.1782, 0.492, 0.6591], ["O", 0.3115, 0.6669, 0.966], ["O", 0.8056, 0.378, 0.756], ["O", 0.3365, 0.427, 0.912], ["O", 0.8583, 0.6857, 0.6419], ["O", 0.1609, 0.9878, 0.6842], ["O", 0.6596, 0.3038, 0.8066], ["O", 0.0035, 0.8828, 0.8645], ["Ta", 0.6732, 0.2831, 0.9243], ["O", 0.0483, 0.1241, 0.8338], ["O", 0.4735, 0.9947, 0.641], ["Ta", 0.3851, 0.9786, 0.7464], ["Ta", 0.3326, 0.8151, 0.939], ["O", 0.2963, 0.3777, 0.7959], ["Al", 0.1863, 0.3857, 0.7137], ["Ta", 0.4994, 0.2715, 0.8312], ["O", 0.2016, 0.9184, 0.7638], ["Ta", 0.6841, 0.9183, 0.9152], ["O", 0.3117, 0.4859, 0.742], ["O", 0.561, 0.4554, 0.7696], ["O", 0.7984, 0.0675, 0.7068], ["O", 0.9855, 0.6499, 0.6952], ["O", 0.0328, 0.4974, 0.6412], ["O", 0.1877, 0.6264, 0.9121], ["Al", 0.0247, 0.943, 0.9026], ["O", 0.1713, 0.8293, 0.9643], ["O", 0.6701, 0.1071, 0.9202], ["O", 0.0012, 0.9837, 0.9651], ["O", 0.5833, 0.1129, 0.6868], ["Al", 0.8929, 0.1275, 0.7441], ["O", 0.4701, 0.763, 0.9225], ["O", 0.0844, 0.6519, 0.807], ["Al", 0.0787, 0.7821, 0.8431], ["O", 0.6267, 0.931, 0.8775], ["O", 0.0278, 0.1823, 0.7737], ["O", 0.0001, 0.3205, 0.7338]]}, "definitions": "The barrier for holes is the channel's valence edge less the insulator's, and that for electrons is the insulator's conduction edge less the channel's. By our own rule, the glass's valence edge passes over one filled level for every 20 anions, which in oxides usually puts it 0.2 to 0.7 eV under the highest, and with nitrogen can put it further. Its conduction edge passes over up to as many empty levels that are spread over fewer than ten atoms.", "run_times": ["r²SCAN and HSE06 on the channel's crystal (8 atoms): 8 s on 16 vCPUs (Intel Xeon).", "melt, quench and vibrations of the glass with PET-MAD, 6 runs (108 atoms): 1,697 to 1,790 s each on 4 vCPUs (AMD EPYC).", "r²SCAN relaxation of the glass in the DFT code, 6 runs (108 atoms): 125 to 575 s each on 16 vCPUs (AMD EPYC).", "levels of the glass in the DFT code, once with HSE06 and twice with dielectric-dependent PBE0, 6 runs (108 atoms): 189 to 618 s each on 16 vCPUs (AMD EPYC, Intel Xeon).", "melt and quench of the insulator on the channel with PET-MAD, 10 runs (282 atoms): 605 to 2,704 s each on 16 vCPUs (AMD EPYC, Intel Xeon).", "r²SCAN relaxation of the stack in the DFT code, 10 runs (378 atoms): 206 to 705 s each on 16 vCPUs (AMD EPYC, Intel Xeon)."]}